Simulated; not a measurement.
{"formula": "Ti2MoGa3", "space_group": "Cmmm", "property": "magnetic ground state among collinear orders", "method": {"name": "r²SCAN", "program": "dft", "known_error": "On metals with no moment on V to Ni or in an f shell in our tests, it told rightly whether a magnet has a net moment or is an antiferromagnet in 4 of 7, gave moments to 7 of 18 that have no magnetic order, and made weak magnets' moments several times too large. Its competing phases and elements may have used any of our builds. Put on one zero, their energies agreed within 0.13 meV per atom in nine of ten, but about one magnetic run in fifty ended in another state."}, "notes": ["The moments are spins alone, and a site's is that within a sphere whose radius is about 0.4 of its atom's shortest bond."], "caution": "Some of these results are doubtful; see the notes after them.", "values": {"magnetic_order": "antiferromagnetic", "kind_of_order_is_decided_in_this_method": false, "net_moment_μB_per_formula_unit": 0.0, "site_moments_μB": {"Ti": [0.22, -0.22]}, "list_of_orders": [{"order": "the ground state's order (spins opposed in all of the Ti–Ti pairs at 3.44 Å)", "energy_meV_per_magnetic_atom": -4.2}, {"order": "parallel spins (0.1 μB on Ti)", "energy_meV_per_magnetic_atom": -0.8}, {"order": "no moments", "energy_meV_per_magnetic_atom": 0}]}, "structure": {"cell": {"a": 4.147, "b": 12.922, "c": 3.448}, "sites": [["Ti", "4i", 0, 0.336, 0], ["Mo", "2c", 0.5, 0, 0.5], ["Ga", "2a", 0, 0, 0], ["Ga", "4j", 0, 0.1582, 0.5]], "relaxed_in": "r²SCAN", "starting_structure": "a calculated one from the Alexandria database"}, "ground_state": {"method": "r²SCAN", "program": "dft", "energy_above_hull_meV_per_atom": 45}, "notes_on_the_results": {"notes": ["By their coarse meshes of k-points, the list's energies can be several meV off.", "The magnetic order is undecided, since the lowest states are too close to rank with confidence. The values are for one of them. Spins are parallel out to 3.04 Å, and opposed in all of the Ti–Ti pairs at 3.45 Å and in none at 4.15 Å. Only some starts reach its moments, and DFT often gives such a metal moments that the real one lacks, so this one's may not be real.", "This is the lowest state found from 14 collinear starts. The list's distances and energies, per Ti, are from rougher runs with fewer k-points, on the structure relaxed from parallel spins. With the two compared states relaxed and with the full k-points, this state lies 3.7 meV per Ti below the state without moments."]}}